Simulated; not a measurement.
{"film": "amorphous In–Ga–Zn oxide (In:Ga:Zn = 3:2:1)", "defect": "an oxygen vacancy", "method": "Plane-wave PAW DFT in VASP 6.6.1, with the potentials In_d, Ga_d_GW, Zn, O and H, at 450 eV, in a periodic amorphous cell of about 72 metal atoms, made self-consistent at the one k-point (¼, ¼, ¼). Each run begins with a rough one in PBEsol, which in a charged cell gives a BRMIX warning, as it starts from neutral atoms. Every run is a single point at a structure that r²SCAN relaxed in our DFT code, in a cell that a learned potential had quenched. A defect's structure is a minimum from a search about one site. It needn't be the lowest there, nor its charge the stable one. The cell has one defect for about 100 O, and a uniform background cancels any charge. Its O are matched to the perfect film's by the least movement, which also names any vacant site, and a distance from the defect is from the nearest of that site and its H. The O K edge is the absorption of X-rays by one O's 1s electron, in the dipole approximation, as the mean of three polarisations. The cell is made self-consistent, without spin, with a whole 1s electron or half of one taken from that O and from the cell, in the meta-GGA r²SCAN or LAK. With that density held, the empty levels are found at four special k-points. A line's energy is its level, plus the cost in total energy of the whole hole in the same functional, plus one constant for each method, which puts crystalline ZnO's highest peak at 537.6 eV, the median of seven published spectra, which span 1.1 eV. Lines are Gaussians, 1 eV wide at half height, and there are no vibrations or excitations of a second electron. Everything is for 528 to 548 eV. The edge is where the cross-section first reaches 0.25 Mb, the mean energy is weighted by it, and a peak is a maximum that stands out by 3% of the highest. An initial-state shift is the depth of r²SCAN's 1s level with no hole, less the mean in the perfect cell. For that, the levels of the half of the atoms that lie furthest from the defect are aligned with the perfect cell's. The O is the hydroxyl's, or at a vacancy the one within 4 Å whose level the vacancy changes most, up or down. It's compared with the O at the same site of the perfect film. A film's spectrum would be the mean over all its O. In, Ga and Zn count as bonded to O within 2.65, 2.35 and 2.5 Å, and to H within 2.45, 2.2 and 2.25, and H to O within 1.3.", "film's_making": "The film is modelled by 8 cubic, periodic and stoichiometric cells of 174 atoms, with no surface and no hydrogen of their own. A learned potential cooled each from a melt, at 10 K/ps from 1,900 to 700 K, at no pressure. r²SCAN relaxed the cells to zero pressure, though a cube keeps a shear stress of about 1 GPa, and aged them: it put a vacancy (neutral, and +2) or a proton at each O, or a hydride beside each metal atom, relaxed, undid that and relaxed again, and kept any form that was over 0.04 eV lower with no O–O or metal–metal bond. A wider search can still find lower ones. A sputtered or ALD film isn't made so, and its structure may differ.", "known_errors": "At three sites in r²SCAN with a whole hole, a 3×3×3 mesh in place of the four k-points changed the cross-section by 1% on average, and moved the edge and peaks by at most 0.1 eV, though a faint peak can come or go. No larger cell was tried, and no second code has repeated a spectrum.", "lab_check": "Six measured peaks of crystalline β-Ga₂O₃, In₂O₃ and Mg(OH)₂ were compared with our nearest ones. On the scale that we had fixed beforehand, from the highest peaks of ZnO and MgO, r²SCAN's with a whole hole were 1.0 eV off on average, or 30% of the peaks' spacing, which misses our bar of 15%. That matched different peaks of MgO, so after seeing the spectra we set the scale here on ZnO alone. On it the miss is 0.5 eV (15%) with a whole hole in either functional, which is no fresh test. Half a hole does as well on the oxides, but gives no separate first peak in the hydroxide. The heights weren't checked, and we found no measured spectrum of a film like these or of a defect.", "series": "O K edges: oxygen vacancies in amorphous In–Ga–Zn oxide (In:Ga:Zn = 3:2:1)", "cell": {"name": "cell 8, site 107", "atoms_with_no_defect": "In36 Ga24 Zn12 O102", "side_Å": 13.08, "film's_density_g/cm³": 6.15}, "charge": "0", "metals_about_the_vacant_site_in_the_perfect_film": "InGaZn2", "atoms_within_4_Å_of_the_defect_or_described_below,_by_their_numbers_in_this_cell,_xyz_in_Å": "the vacant site: 0.00 0.00 0.00; In 17: -0.80 1.37 -0.71; Zn 62: -1.07 -0.78 1.31; Zn 65: 1.28 1.02 1.49; Ga 54: 0.59 -1.11 -2.24; O 91: 0.57 -2.43 -0.89; O 140: 0.27 -0.21 2.67; O 89: 0.16 0.72 -2.62; O 116: 0.01 2.62 1.08; O 153: 2.86 -0.06 0.93; O 115: -1.46 -1.47 -2.41; O 106: -2.72 0.19 1.75; O 107: -2.91 1.28 -1.11; O 112: -2.07 -2.49 0.99; O 87: 2.55 -0.68 -2.13; In 35: -1.52 -3.10 -0.99; Ga 57: 3.51 -0.98 -0.54; O 144: -0.72 3.41 -1.61; Ga 55: -3.84 0.52 0.33", "about_this_form": ["In r²SCAN this form's highest filled level lies 0.3 to 0.7 eV under the conduction edge. ", "The film doesn't go back once this defect is undone, so its changes include a lasting rearrangement."], "O": "atom 87", "is": "the most changed O within 4 Å", "neighbours_(and_how_many_O_each_metal_has)": "Ga at 1.88 Å (4 O), Ga at 2.01 Å (5 O), In at 2.13 Å (5 O), In at 2.45 Å (5 O)", "from_the_defect_Å": 3.39, "in_the_perfect_film": "Ga at 1.93 Å (4 O), Ga at 2.00 Å (5 O), In at 2.17 Å (5 O), In at 2.46 Å (5 O)", "moved_from_there_Å": 0.19, "initial-state_shift_in_r²SCAN_eV": 0.95, "of_which_the_change_from_the_perfect_film_eV": -0.41, "absorption_in_the_perfect_film": {"cross-section_in_Mb_at_every_0.5_eV_from_528_eV": {"r²SCAN, whole hole": "0.00 0.00 0.00 0.00 0.00 0.00 0.00 0.03 0.08 0.19 0.49 0.95 1.35 1.52 1.33 0.99 0.86 0.77 0.77 0.91 0.88 0.73 0.54 0.39 0.35 0.36 0.36 0.35 0.35 0.33 0.32 0.31 0.27 0.26 0.28 0.31 0.35 0.38 0.39 0.34 0.31", "r²SCAN, half a hole": "0.00 0.00 0.00 0.00 0.00 0.00 0.01 0.06 0.13 0.28 0.48 0.75 1.07 1.36 1.36 1.24 1.11 0.96 1.07 1.24 1.19 1.01 0.73 0.57 0.53 0.49 0.47 0.46 0.44 0.41 0.40 0.34 0.31 0.32 0.35 0.38 0.42 0.44 0.40 0.35 0.33", "LAK, whole hole": "0.00 0.00 0.00 0.00 0.00 0.00 0.01 0.04 0.09 0.20 0.53 0.99 1.35 1.48 1.28 0.96 0.85 0.76 0.76 0.87 0.80 0.66 0.51 0.37 0.32 0.33 0.34 0.34 0.35 0.34 0.31 0.30 0.27 0.25 0.28 0.31 0.36 0.39 0.38 0.33 0.30"}, "peaks_in_eV_(and_Mb)": {"r²SCAN, whole hole": "534.5 (1.52), 537.7 (0.93), 546.8 (0.39)", "r²SCAN, half a hole": "534.7 (1.40), 537.6 (1.24), 546.4 (0.44)", "LAK, whole hole": "534.4 (1.48), 537.6 (0.87), 546.6 (0.39)"}, "edge_eV": {"r²SCAN, whole hole": 532.65, "r²SCAN, half a hole": 532.43, "LAK, whole hole": 532.61}, "mean_energy_eV": {"r²SCAN, whole hole": 538.22, "r²SCAN, half a hole": 538.46, "LAK, whole hole": 538.18}}, "absorption_with_the_defect": {"cross-section_in_Mb_at_every_0.5_eV_from_528_eV": {"r²SCAN, whole hole": "0.00 0.00 0.00 0.00 0.00 0.00 0.01 0.04 0.11 0.25 0.54 0.96 1.24 1.16 0.90 0.77 0.75 0.70 0.75 0.94 0.97 0.84 0.71 0.68 0.61 0.52 0.51 0.51 0.45 0.38 0.31 0.25 0.22 0.23 0.23 0.25 0.29 0.35 0.37 0.33 0.31", "r²SCAN, half a hole": "0.00 0.00 0.00 0.00 0.00 0.00 0.03 0.08 0.17 0.30 0.53 0.89 1.15 1.04 0.86 0.86 0.86 0.81 0.98 1.17 1.15 0.99 0.91 0.88 0.78 0.74 0.77 0.71 0.61 0.49 0.36 0.30 0.29 0.27 0.28 0.32 0.38 0.41 0.37 0.34 0.34", "LAK, whole hole": "0.00 0.00 0.00 0.00 0.00 0.00 0.01 0.05 0.13 0.27 0.57 0.95 1.19 1.12 0.88 0.77 0.74 0.70 0.76 0.90 0.90 0.78 0.66 0.63 0.58 0.50 0.48 0.49 0.45 0.38 0.31 0.24 0.22 0.23 0.24 0.26 0.30 0.35 0.36 0.32 0.31"}, "peaks_in_eV_(and_Mb)": {"r²SCAN, whole hole": "534.1 (1.25), 537.8 (0.99), 546.8 (0.37)", "r²SCAN, half a hole": "534.1 (1.16), 535.7 (0.88), 537.7 (1.19), 546.4 (0.41)", "LAK, whole hole": "534.1 (1.21), 537.7 (0.92), 546.8 (0.36)"}, "edge_eV": {"r²SCAN, whole hole": 532.5, "r²SCAN, half a hole": 532.34, "LAK, whole hole": 532.45}, "mean_energy_eV": {"r²SCAN, whole hole": 538.41, "r²SCAN, half a hole": 538.68, "LAK, whole hole": 538.39}}, "change_from_the_perfect_film_eV": {"edge": {"r²SCAN, whole hole": -0.15, "r²SCAN, half a hole": -0.09, "LAK, whole hole": -0.15}, "mean energy": {"r²SCAN, whole hole": 0.19, "r²SCAN, half a hole": 0.22, "LAK, whole hole": 0.2}}, "run_times": ["r²SCAN ground state, with core levels and field gradients, in VASP, 2 runs (173 to 174 atoms): 703 to 940 s each on 16 vCPUs (AMD EPYC, Intel Xeon).", "r²SCAN single point with a core hole, and its absorption at that density, in VASP, 2 runs (173 to 174 atoms): 2,396 to 3,556 s each on 16 vCPUs (AMD EPYC).", "r²SCAN single point with half a core hole, and its absorption at that density, in VASP, 2 runs (173 to 174 atoms): 3,104 to 4,880 s each on 16 vCPUs (AMD EPYC, Intel Xeon).", "LAK single point with a core hole, and its absorption at that density, in VASP, 2 runs (173 to 174 atoms): 2,434 to 2,932 s each on 16 vCPUs (AMD EPYC).", "LAK ground state, with core levels and field gradients, in VASP, 2 runs (173 to 174 atoms): 727 to 873 s each on 16 vCPUs (AMD EPYC, Intel Xeon)."]}